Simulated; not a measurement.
{"formula": "HfNbCu", "space_group": "P4/nmm", "property": "plasma frequency and Fermi velocity", "method": {"name": "r²SCAN", "program": "The DFT code and BoltzTraP2 26.3.1", "known_error": "In our tests on 28 metals, its plasma frequencies missed the measured ones by 13% in the median and were mostly too high, most of all in the magnets Fe and FeSn, at 1.7 and 2.6 times the measured."}, "notes": ["BoltzTraP2 interpolated the bands from 192 irreducible k-points. The sums over the Fermi surface are at 300 K, without spin–orbit coupling. The plasma frequency is Drude's, unscreened. All electrons are taken to have one mean free path λ, which isn't calculated. Correlations that make electrons heavier are left out."], "values": {"plasma_frequency_eV": 5.33, "rms_fermi_velocity_1e5_m_per_s": 4.96, "resistivity_times_mean_free_path_1e-16_ohm_m2": 8.87, "lowest_plasma_frequency_eV": 3.59, "highest_plasma_frequency_eV": 6.02, "resistivity_times_mean_free_path_along_best_axis_1e-16_ohm_m2": 6.96, "resistivity_times_mean_free_path_along_worst_axis_1e-16_ohm_m2": 19.7}, "structure": {"origin_choice": 2, "cell": {"a": 3.325, "c": 9.297}, "sites": [["Hf", "2c", 0.25, 0.25, 0.2266], ["Nb", "2c", 0.25, 0.25, 0.5813], ["Cu", "2c", 0.25, 0.25, 0.9327]], "relaxed_in": "r²SCAN", "starting_structure": "a calculated one from the Alexandria database"}, "ground_state": {"method": "r²SCAN", "program": "dft", "energy_above_hull_meV_per_atom": 21, "magnetic_order": "none"}, "notes_on_the_results": {"notes": ["The plasma frequency is 6.02 eV in the ab plane and 3.59 along c, with a root mean square of 5.33. On their own k-mesh, these sums have 0.76 states per eV and atom at the Fermi level.", "The resistivity times λ is 6.96 × 10⁻¹⁶ Ω m² in the ab plane and 19.7 along c, with a harmonic mean of 8.87."]}, "run_times": {"this_property": ["r²SCAN single point with band energies, 3 runs (6 atoms, 432 k-points): from 14 s (bands at 84 k-points) to 31 s (bands at 320 k-points) on 4 vCPUs (AMD EPYC), summing to 63 s.", "BoltzTraP2, band interpolation and Boltzmann transport, 2 runs (6 atoms, 5 bands): 5 s (84 irreducible k-points) and 5 s (192 irreducible k-points) on 4 vCPUs (Intel Xeon).", "Together these used 4.9 vCPU-minutes."]}}